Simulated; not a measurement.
{"formula": "La2Au4GaGe3", "space_group": "P-4m2", "property": "plasma frequency and Fermi velocity", "method": {"name": "r²SCAN", "program": "The DFT code and BoltzTraP2 26.3.1", "known_error": "In our tests on 28 metals, its plasma frequencies missed the measured ones by 13% in the median and were mostly too high, most of all in the magnets Fe and FeSn, at 1.7 and 2.6 times the measured."}, "notes": ["BoltzTraP2 interpolated the bands from 654 irreducible k-points. The sums over the Fermi surface are at 300 K, without spin–orbit coupling. The plasma frequency is Drude's, unscreened. All electrons are taken to have one mean free path λ, which isn't calculated. Correlations that make electrons heavier are left out."], "values": {"plasma_frequency_eV": 4.63, "rms_fermi_velocity_1e5_m_per_s": 6.67, "resistivity_times_mean_free_path_1e-16_ohm_m2": 16.6, "lowest_plasma_frequency_eV": 3.7, "highest_plasma_frequency_eV": 5.03, "resistivity_times_mean_free_path_along_best_axis_1e-16_ohm_m2": 14.3, "resistivity_times_mean_free_path_along_worst_axis_1e-16_ohm_m2": 24.5}, "structure": {"cell": {"a": 4.446, "c": 10.588}, "sites": [["La", "2g", 0, 0.5, 0.2456], ["Au", "1a", 0, 0, 0], ["Au", "1b", 0.5, 0.5, 0], ["Au", "2g", 0, 0.5, 0.6284], ["Ga", "1c", 0.5, 0.5, 0.5], ["Ge", "1d", 0, 0, 0.5], ["Ge", "2g", 0, 0.5, 0.8659]], "relaxed_in": "r²SCAN", "starting_structure": "a calculated one from the Alexandria database"}, "ground_state": {"method": "r²SCAN", "program": "dft", "energy_above_hull_meV_per_atom": 0, "magnetic_order": "none"}, "notes_on_the_results": {"notes": ["The plasma frequency is 5.03 eV in the ab plane and 3.70 along c, with a root mean square of 4.63. On their own k-mesh, these sums have 0.39 states per eV and atom at the Fermi level.", "The resistivity times λ is 14.3 × 10⁻¹⁶ Ω m² in the ab plane and 24.5 along c, with a harmonic mean of 16.6."]}, "run_times": {"this_property": ["r²SCAN single point with band energies (10 atoms, 256 k-points, bands at 50 k-points): 33 s on 4 vCPUs (AMD EPYC).", "r²SCAN single point with band energies, 6 runs (10 atoms, 256 k-points): from 11 s (bands at 105 k-points) to 39 s (bands at 320 k-points) on 16 vCPUs (AMD EPYC), summing to 2.9 min.", "BoltzTraP2, band interpolation and Boltzmann transport, 4 runs (10 atoms, 5 bands): from 8 s (50 irreducible k-points) to 11 s (654 irreducible k-points) on 4 vCPUs (AMD EPYC), summing to 36 s.", "Together these used 50 vCPU-minutes."]}}